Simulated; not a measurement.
{"formula": "Sr2YbNbO6", "space_group": "P2_1/c", "property": "refractive index and optical absorption", "method": {"name": "r²SCAN by independent particles, moved to HSE06's gap, without excitons, local fields, phonons or spin–orbit coupling", "program": "dft", "known_error": "We have no test on compounds of ytterbium, and in our tests on 54 other crystals with direct gaps over 1.2 eV, it missed the refractive index measured below the gap by 3% on average."}, "notes": ["Spin–orbit coupling, which is left out, splits a partly filled f shell, and may change the gap and this spectrum markedly.", "The onsets share the error of HSE06's gap. We have no test on such magnets, and in our tests on 44 magnetic insulators of 3d metals HSE06 missed the measured gap by 0.7 eV on average.", "The remaining notes are on the crystal's structure and ground state.", "r²SCAN binds trivalent Yb too weakly, by about 0.6 eV for each Yb atom beyond its usual error, and divalent YbCl₂ by 0.4, in our tests against measurement. It also puts Yb's filled 4f levels too high, which narrows the gap of a compound of divalent Yb or closes it.", "Beside the open 4f shell of trivalent Ce, Eu or Yb, the gap in r²SCAN usually opens at the 4f levels, and was 4 to 8 times too narrow in our tests on five oxides.", "With spin–orbit coupling a gap in r²SCAN is usually too narrow, so it needn't be nearer the real one than the gap without.", "r²SCAN can choose the wrong magnetic order, or give one to a crystal that really has none."], "caution": "Some of these results are doubtful; see the notes after them.", "values": {"refractive_index_at_long_wavelengths": 1.87, "electronic_permittivity": 3.51, "refractive_index_at_589_nm": 1.89, "birefringence_at_long_wavelengths": 0.006, "birefringence_at_589_nm": 0.006, "abbe_number": 59, "onset_of_direct_absorption_at_1_per_μm_eV": 4.9, "onset_above_band_gap_eV": 0.03, "onset_of_direct_absorption_at_10_per_μm_eV": 7.16, "direct_absorption_at_589_nm_per_μm": 0, "efficiency_of_an_ideal_solar_cell_0.5_μm_thick_by_direct_absorption_percent": 0.0}, "structure": {"cell": {"a": 5.787, "b": 5.833, "c": 10.012, "beta": 125.1}, "sites": [["Sr", "4e", 0.2572, 0.0334, 0.7498], ["Yb", "2a", 0, 0, 0], ["Nb", "2d", 0.5, 0, 0.5], ["O", "4e", 0.1865, 0.0221, 0.2631], ["O", "4e", 0.2659, 0.7023, 0.0385], ["O", "4e", 0.3433, 0.226, 0.0429]], "relaxed_in": "r²SCAN", "starting_structure": "a measured one from the Crystallography Open Database"}, "ground_state": {"method": "r²SCAN", "program": "dft", "energy_above_hull_meV_per_atom": 0, "magnetic_order": "antiferromagnetic"}, "notes_on_the_results": {"notes": ["The shift to HSE06's gap, of 3.82 eV, is probably set by d or f levels. It would then be false for the other transitions, and this spectrum far from the real one.", "Every transition is moved up by 3.82 eV, which makes the least direct gap 4.88 eV, as in HSE06. That is also its band gap.", "The transition across r²SCAN's least direct gap is forbidden or nearly so: its Kane energy 2|p|²/m is under 0.01 eV. No transition at that point up to 3.0 eV higher has a mean Kane energy of 1 eV.", "Some polarisation reaches 1 per μm at 4.88 eV, but from 5.03 to 5.41 eV none does, and only at 5.44 eV do they all. The first polarisation lies along b and the last nearly perpendicular to the ab plane, 90° apart. In between, the strongest absorption falls back to 0.00 per μm, at 5.13 eV.", "Up to 12 eV, the mean ε₂, smoothed, has peaks of 0.50 at 5.8 eV and 5.7 at 9.1 eV.", "The shift exceeds the gap that it corrects, so the strength of the absorption near the edge is uncertain. Where that absorption is strong, the index is uncertain too, even at long wavelengths. In a magnet one shift for all transitions is crude, and those within an ion's own shell, which colour many such crystals, are missing. r²SCAN misplaces the f levels of Yb, so the transitions from or to them are unreliable.", "A weaker band lies below the main absorption, and the onset at 1 per μm may be either's.", "The remaining notes are on the crystal's structure and ground state.", "The ground state's band edges weren't searched for again with spin–orbit coupling, so its gap with that may be too wide."]}, "run_times": {"this_property": ["HSE06 single point with band energies (40 atoms, 12 k-points, bands at 5 k-points, spin-polarised): 19 min on 32 vCPUs (AMD EPYC).", "r²SCAN single point with independent-particle optics (40 atoms, 80 k-points, 199 empty bands, spin-polarised): 56 min on 16 vCPUs (AMD EPYC).", "r²SCAN single point with independent-particle optics (40 atoms, 80 k-points, 1 k-point for the optics, 131 empty bands, spin-polarised): 14 min on 32 vCPUs (Intel Xeon).", "r²SCAN single point with independent-particle optics, with its SCF unconverged (40 atoms, 80 k-points, 1 k-point for the optics, 131 empty bands, spin-polarised): 8.0 min on 16 vCPUs (AMD EPYC).", "Together these used 35 vCPU-hours."]}}